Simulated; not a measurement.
{"formula": "Ac3FeO6", "space_group": "Cmc2_1", "property": "electric field gradients and quadrupole couplings", "method": {"name": "r²SCAN+U (U = 2.5 eV on Fe)", "program": "dft", "known_error": "In our tests on 74 crystals, none a known magnet or with a U, 83 quadrupole couplings lay typically 10% from the measured ones, but small ones can be far off, and in four salts with nearly degenerate d orbitals Fe's Mössbauer splittings were mostly 1.6 to 3 times too large."}, "notes": ["The gradients are for atoms at rest. Vzz is the tensor's principal value of largest size. A coupling is the size of eQVzz/h, for the isotope's tabulated quadrupole moment Q (Stone, IAEA, INDC(NDS)-0833, 2021). A site's number counts its element's sites in the structure's order.", "We haven't compared a gradient at Ac1 and Ac2 with measurement, so the known error doesn't cover it.", "The gradients are those of the magnetic state, whose order, uneven filling of the orbitals or slight distortion can give a site a gradient or an asymmetry that the structure's symmetry forbids. Where it makes a site's atoms differ, the largest is given. An NQR line leaves out the hyperfine field of that order, which would split it.", "The values leave out spin–orbit coupling.", "The remaining notes are on the crystal's structure and ground state.", "In our tests on oxides, the gap in r²SCAN with a U missed measured ones by 0.5 eV on average, and was about as often too wide as too narrow.", "r²SCAN+U can choose the wrong magnetic order, or give one to a crystal that really has none."], "caution": "Some of these results are doubtful; see the notes after them.", "structure": {"cell": {"a": 9.727, "b": 12.24, "c": 5.876}, "sites": [["Fe", "4a", 0, 0.1917, 0], ["Ac", "4a", 0, 0.3936, 0.4288], ["Ac", "8b", 0.1935, 0.108, 0.4624], ["O", "4a", 0, 0.0483, 0.1236], ["O", "4a", 0, 0.2135, 0.6802], ["O", "8b", 0.1489, 0.2585, 0.1594], ["O", "8b", 0.1588, 0.4898, 0.6984]], "relaxed_in": "r²SCAN+U (U = 2.5 eV on Fe)", "starting_structure": "a calculated one from the Alexandria database"}, "values": {"sites": {"Fe": {"Vzz_1e21_V_per_m2": -4.02, "asymmetry": 0.57}, "Ac1": {"Vzz_1e21_V_per_m2": 12.2, "asymmetry": 0.96}, "Ac2": {"Vzz_1e21_V_per_m2": -25.9, "asymmetry": 0.83}, "O1": {"Vzz_1e21_V_per_m2": 1.81, "asymmetry": 0.31, "Vzz_axis": "towards a neighbouring Fe", "isotope": "17O", "quadrupole_coupling_size_MHz": 1.12, "highest_NQR_line_MHz": 0.33}, "O2": {"Vzz_1e21_V_per_m2": 3.4, "asymmetry": 0.01, "Vzz_axis": "towards a neighbouring Fe", "isotope": "17O", "quadrupole_coupling_size_MHz": 2.1, "highest_NQR_line_MHz": 0.631}, "O3": {"Vzz_1e21_V_per_m2": 2.87, "asymmetry": 0.29, "Vzz_axis": "at 12° to its shortest bond (to Fe)", "isotope": "17O", "quadrupole_coupling_size_MHz": 1.78, "highest_NQR_line_MHz": 0.525}, "O4": {"Vzz_1e21_V_per_m2": -1.09, "asymmetry": 0.59, "Vzz_axis": "at 39° to its shortest bond (to Ac)", "isotope": "17O", "quadrupole_coupling_size_MHz": 0.673, "highest_NQR_line_MHz": 0.191}}}, "ground_state": {"method": "r²SCAN+U", "program": "dft", "energy_above_hull_meV_per_atom": 21, "magnetic_order": "ferromagnetic"}, "notes_on_the_results": {"notes": ["By Löwdin's projections, O1's p orbital along the axis of Vzz holds 1.65 electrons, and the two across it 1.67 each on average; O2's p orbital along the axis of Vzz holds 1.63 electrons, and the two across it 1.69 each on average; O3's p orbital along the axis of Vzz holds 1.63 electrons, and the two across it 1.67 each on average. These counts move charge from anions to cations, so they compare only between sites with like neighbours, and to about 0.03 electron. In our tests an imbalance of under 0.2 electron followed the gradient poorly.", "Where the asymmetry is near 1, Vzz's sign and axis say little."]}, "run_times": {"this_property": ["r²SCAN+U single point with electric field gradients (20 atoms, 128 k-points, spin-polarised): 93 s on 16 vCPUs (Intel Xeon).", "r²SCAN+U single point (20 atoms, 128 k-points, spin-polarised): 41 s on 16 vCPUs (AMD EPYC).", "Together these used 36 vCPU-minutes."]}}